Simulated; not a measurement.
{"formula": "Sr2Bi2O5", "space_group": "Pnma", "property": "the gap and the moments in a hybrid functional", "method": {"name": "a hybrid functional, starting from the crystal as relaxed in r²SCAN", "program": "dft", "settings": {"hybrid": "r2SCANh"}, "run_in": "r²SCANh", "as_run": ["The DFT code calculated the crystal as relaxed in r²SCAN, with no atom moved, in r²SCANh, which has 10% exact exchange at every range, with the rest of exchange and correlation from r²SCAN."], "in_general": "Bands and any moments are made self-consistent in the hybrid from the ground state's magnetic order, with atoms held and without spin–orbit coupling. The less a crystal screens, the more exact exchange it needs. In our tests against 125 nonmagnetic solids' measured gaps, HSE06 was mostly nearer where PBE0 gave under 5 eV, which averaged 0.5 too wide. PBE0 was nearer above. Beyond 6.5 eV both fell short. The DFT code gives the levels and the moments, and our own scripts find the band edges among them.", "caveats": ["Spin–orbit coupling, which is left out, may narrow this gap. In our tests on 266 insulators with bismuth, pooled over methods from PBE and r²SCAN to hybrids and G₀W₀, it took 0.45 eV off the gap in the median, and up to 1.7.", "It has also been described in Cmcm. This is the ordered structure in its subgroup Pnma."]}, "notes": ["The DFT code calculated the crystal as relaxed in r²SCAN, with no atom moved, in r²SCANh, which has 10% exact exchange at every range, with the rest of exchange and correlation from r²SCAN."], "values": {"band_gap_by_r²SCANh_in_eV": 3.26}, "structure": {"cell": {"a": 14.389, "b": 6.184, "c": 7.671}, "sites": [["Sr", "4c", 0.0533, 0.25, 0.1233], ["Sr", "4c", 0.0661, 0.25, 0.6267], ["Bi", "4c", 0.3089, 0.25, 0.3691], ["Bi", "4c", 0.3162, 0.25, 0.8837], ["O", "4c", 0.2582, 0.25, 0.6283], ["O", "8d", 0.0863, 0.5102, 0.3674], ["O", "8d", 0.0928, 0.511, 0.8821]], "relaxed_in": "r²SCAN", "starting_structure": "a calculated one from the Materials Project"}, "notes_on_the_results": {"notes": ["Band gap (r²SCANh): 3.26 eV, indirect, from Γ to a point near k = (0, 0.27, 0). At their nearest, the two edges' k-points lie 0.28 Å⁻¹ apart. The least direct gap is 3.32 eV, at a point near k = (0, 0.2, 0). Spin–orbit coupling, which is left out, may narrow this gap. In our tests on 266 insulators with bismuth, pooled over methods from PBE and r²SCAN to hybrids and G₀W₀, it took 0.45 eV off the gap in the median, and up to 1.7. r²SCAN's own gap is 2.67 eV, and its least direct gap is 2.72 eV. Here k is in the reciprocal axes of the conventional cell."]}, "run_times": {"this_calculation": ["r²SCANh single point with band energies (36 atoms, 18 k-points, bands at 7 k-points): 41 s on 32 vCPUs (AMD EPYC)."]}}